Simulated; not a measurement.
{"formula": "KTaO3", "space_group": "Pm-3m", "property": "sound speeds, the Debye temperature, and rough estimates of the thermal conductivity", "method": {"name": "Christoffel's equation for sound, starting from the crystal as relaxed in vdW-DF-cx", "program": "VASP 6.6.1", "run_in": "vdW-DF-cx", "by_quantity": ["Debye temperature, longitudinal speed of sound, transverse speed of sound: vdW-DF-cx, from the elastic constants"], "in_general": "The elastic constants, from strained cells in the ground state's own method, give the speeds and the Debye temperature. Cahill's model gives the conductivity of a glass, and Slack's formula a rough one for the crystal, with no scattering calculated and the anharmonicity guessed from Poisson's ratio. In our test on 51 measured crystals, with r²SCAN's elastic constants, Slack's was typically off by a factor of 2.6, either way. The ground state's own program gives the stresses. Our own scripts fit the elastic constants to them, and apply the published formulas."}, "values": {"longitudinal_sound_speed_of_a_polycrystal_in_km/s": 7.31, "shear_sound_speed_of_a_polycrystal_in_km/s": 4.3, "Debye_mean_of_the_sound_speeds_in_km/s": 4.72, "highest_sound_speed_in_any_direction_in_km/s": 8.04, "lowest_sound_speed_in_any_direction_in_km/s": 3.79, "acoustic_impedance_of_a_polycrystal_in_MRayl": 51.1, "Debye_temperature_from_the_elastic_constants_in_K": 602, "least_lattice_thermal_conductivity_at_300_K_by_Cahill's_model_in_W/(m_K)": 1.29, "lattice_thermal_conductivity_at_300_K_by_Slack's_formula_in_W/(m_K)": 49.1}, "structure": {"cell": {"a": 3.994}, "sites": [["K", "1a", 0, 0, 0], ["Ta", "1b", 0.5, 0.5, 0.5], ["O", "3c", 0, 0.5, 0.5]], "relaxed_in": "vdW-DF-cx", "starting_structure": "a measured one from the Crystallography Open Database"}, "notes_on_the_results": {"notes": ["Sound, from the elastic constants by VASP's vdW-DF-cx: in a polycrystal 7.31 km/s lengthwise and 4.30 in shear, from a bulk modulus of 201 GPa, a shear modulus of 129 GPa and a density of 6.99 g/cm³. Its acoustic impedance is 51.1 MRayl.", "The three waves' speeds in km/s are 8.04, 3.79 and 3.79 along a. Over all directions they range from 3.79 to 8.04.", "Debye temperature: 602 K, from a mean speed of 4.72 km/s, which is over the single crystal's directions and weights the slowest waves most.", "Cahill's model gives 1.29 W/(m K) at 300 K for the conductivity that its lattice would have as a glass, which is roughly the least that it could have.", "Slack's formula gives 49 W/(m K) at 300 K, for 5 atoms in the primitive cell and a Grüneisen parameter of 1.43, which is only guessed from Poisson's ratio, 0.24. No scattering of phonons was calculated."]}, "run_times": {"this_calculation": ["The learned potential PET-OMat, finite-difference Hessian to precondition DFT's relaxation, 2 runs (5 atoms): 1 s each on 4 vCPUs (AMD EPYC).", "VASP, vdW-DF-cx relaxation in a fixed cell for the elastic constants, 2 runs (5 atoms, 250 k-points, 1 step): 28 to 36 s each on 16 vCPUs.", "Together these used 17 vCPU-minutes."]}}